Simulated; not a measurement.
{"material": "amorphous SiO₂/largely crystalline HfO₂ with an oxide layer of 75% Nd and 25% Sr", "family": "dipole layers between amorphous silica and largely crystalline hafnia", "design": {"dopant": "Nd", "codopant": "Sr", "share": 25}, "added_cations_1e14_per_cm2": {"Nd": 5.44, "Sr": 1.81}, "method": "Learned potentials made this structure. NEP89 quenched the two films, and PET-MAD relaxed them, and then, with every mass set to 25 u, melted the middle of the stack at 5000 K, held it at 3200 K for 4.5 ps, cooled it to 1400 K in 9 ps and then to 100 K, and relaxed it. r²SCAN in our DFT code at 500 eV (PAW, Γ point, dipole correction) then relaxed it for up to 12 steps, towards 0.12 eV/Å. Atoms tagged 0 stayed where the potentials put them, and those tagged 2 moved as one body. The undoped stacks' and crystalline oxides' values were calculated beforehand in our DFT code, with the same PAW files. A threshold shift is the vacuum step of a blank, which is the same stack with a layer of HfO₂, less this stack's. The learned potential is poor for open 4f shells, so it melted La in place of Nd, and only the DFT relaxation tells the two apart. There Nd is trivalent, with its 4f electrons held in the core, so their levels are left out of the gap.", "check_against_measurements": "This method missed its check: for six elements, differences between mean shifts were 0.32 V off, where 0.25 was allowed and predicting no change gives 0.44. That supports a large change's direction, and not its size. The other quantities are unchecked. No measured shift was compared for Nd. Measured with Sr alone, in other stacks: the most negative of five caps of unknown dose (Kirsch et al., Applied Physics Letters, 2008), whose shifts were 0.25 to 0.6 V in size (Sivasubramani et al., VLSI Symposium 2007).", "limits": "There is no silicon channel, gate metal or fixed charge, and the layer was put at the interface by hand. The potentials have no explicit long-range electrostatics. PET-MAD's energies favour large dipoles more than r²SCAN's do, so it probably exaggerates differences between layers. The slab's free faces can set its gap. The melt's height is fixed by an assumed volume for each oxide, which the added thickness mostly repeats.", "note": "This is one small glass. Its step scatters from glass to glass by 0.6 to 1.2 V, depending on the layer, so only the mean of many is a prediction. A state's shares are as our DFT code divides it among the atoms, and another division would give other shares.", "caution": "Some of these results are doubtful; see the notes after them.", "zero_of_the_shifts": "The blank only adds HfO₂ to HfO₂, which should shift nothing, yet its vacuum step lies 0.26 ± 0.05 V from that of the stack with no layer, for an unknown cause. So the zero of these shifts is unsure by about that much, and those from the blank were mostly more negative than the measured ones.", "threshold_shift_of_all_cells_V": {"mean": -0.916, "standard_error": 0.079, "cells": 127, "mean_from_the_stack_with_no_layer": -0.652}, "r2SCAN": {"vacuum_step_hafnia_less_silica_eV": -1.391, "slab_gap_eV": 4.12, "highest_filled_state_shares": {"O": 0.94, "Si": 0.03, "Hf": 0.01, "Nd": 0.01, "Sr": 0.01}, "lowest_empty_state_shares": {"O": 0.43, "Si": 0.0, "Hf": 0.55, "Nd": 0.02, "Sr": 0.0}, "threshold_shift_V": -0.004, "largest_force_left_eV_per_angstrom": 0.086, "dopants": {"Nd": {"effective_coordination_number": 5.48, "oxygen_bond_angstrom": 2.4, "share_of_its_oxygens_on_Si": 0.46, "share_of_its_oxygens_on_Hf": 0.64}, "Sr": {"effective_coordination_number": 6.56, "oxygen_bond_angstrom": 2.567, "share_of_its_oxygens_on_Si": 0.4, "share_of_its_oxygens_on_Hf": 0.67}}, "Si_O_Si_bridges": 42, "oxygens_on_one_Si": 12, "O_O_bonds": 0}, "structure_from_the_learned_potentials": {"cell_angstrom": [10.5, 10.5, 29.0], "elements": "O O Si O Si O O O O O Si Si O O O O O O O Si O O Si O O O O O Si O O O O Si O Si O Si O O Si O O O Si O O O Si O Si Si Si Si Si O O O O O O O O O Si Si Si Si O Si O Si O O O Hf O O O O O O O Hf Hf O O O O O Hf Hf O O O O O O Hf Hf O O Hf O Hf O O Hf Hf O Hf Hf O O Hf O Hf O O Hf O O O O O O Hf O Hf O O Hf O O O Hf O Hf Hf O O Hf Hf O O Nd Nd Sr O Nd O O O Nd Sr O O O O O O Nd Nd", "tags": "1110110010000111110001001100101010111010100110110100000000110000011111112122121211122221112122111121111112211221122212222121222211221112112221121111111111111111111", "positions_angstrom": [[4.582, 4.182, 10.498], [10.463, 4.077, 9.496], [1.038, 0.655, 8.991], [2.556, 7.418, 8.565], [4.636, 0.315, 13.213], [10.058, 9.934, 14.441], [2.048, 0.667, 7.738], [3.734, 3.728, 5.805], [1.324, 9.672, 9.632], [0.396, 8.59, 7.521], [4.088, 7.032, 8.215], [5.14, 9.681, 6.686], [4.251, 5.845, 7.128], [1.458, 1.113, 13.238], [2.301, 3.319, 14.175], [2.402, 3.457, 11.621], [0.254, 7.318, 9.854], [9.624, 6.021, 11.967], [7.866, 5.01, 7.416], [4.957, 4.532, 6.489], [5.914, 10.472, 7.888], [8.033, 0.01, 9.42], [1.022, 4.642, 8.379], [4.654, 8.32, 7.425], [3.873, 1.584, 12.544], [6.27, 8.779, 9.975], [7.579, 8.41, 7.716], [7.849, 2.363, 8.155], [10.473, 2.892, 10.702], [9.134, 9.117, 5.644], [10.462, 3.293, 12.252], [1.551, 3.405, 7.467], [7.084, 4.253, 9.816], [1.189, 8.236, 8.869], [9.614, 8.587, 11.946], [9.536, 7.249, 10.946], [4.076, 8.033, 20.441], [7.139, 3.821, 8.235], [3.087, 5.963, 11.8], [9.204, 5.132, 5.273], [3.075, 4.689, 10.797], [6.347, 9.361, 5.611], [3.873, 10.435, 6.013], [2.315, 4.98, 9.378], [10.276, 8.589, 13.443], [7.524, 7.031, 5.53], [6.254, 6.118, 11.496], [10.09, 0.917, 8.285], [2.306, 0.413, 6.155], [1.114, 1.769, 10.167], [7.704, 5.474, 5.867], [7.001, 9.549, 8.711], [0.225, 5.644, 5.66], [2.143, 3.384, 5.925], [7.676, 8.526, 6.091], [5.615, 3.677, 7.706], [6.231, 4.824, 5.461], [2.024, 1.841, 5.421], [5.208, 6.628, 9.335], [6.403, 3.634, 12.37], [0.423, 7.21, 5.204], [0.58, 5.734, 7.254], [1.295, 9.807, 5.489], [1.266, 4.502, 5.096], [0.193, 8.676, 5.929], [6.498, 7.189, 10.2], [6.048, 4.487, 11.029], [8.755, 1.391, 9.062], [8.128, 7.125, 10.104], [2.464, 2.368, 12.862], [5.303, 3.198, 14.76], [6.398, 2.63, 13.751], [9.24, 6.946, 22.07], [2.676, 6.048, 15.566], [7.491, 9.699, 23.843], [5.743, 8.41, 23.463], [3.911, 0.86, 20.274], [2.245, 4.427, 21.88], [4.156, 5.299, 20.181], [3.995, 2.017, 23.902], [9.558, 7.48, 14.415], [5.953, 7.018, 18.443], [6.454, 3.075, 19.331], [9.247, 3.168, 23.468], [0.492, 0.583, 22.369], [5.749, 4.418, 21.883], [0.496, 2.017, 23.896], [9.825, 3.053, 17.095], [0.377, 0.683, 20.141], [8.064, 8.346, 19.752], [9.241, 8.411, 23.462], [2.617, 7.541, 16.866], [3.988, 9.701, 23.838], [7.492, 7.259, 23.89], [2.291, 6.712, 18.689], [5.871, 9.812, 18.715], [4.451, 8.103, 16.234], [0.17, 8.288, 19.901], [7.492, 5.828, 22.363], [9.332, 9.91, 19.659], [9.819, 6.958, 17.509], [10.002, 4.658, 14.853], [5.983, 8.255, 19.965], [7.67, 0.679, 20.19], [2.242, 8.471, 19.997], [3.99, 7.261, 23.889], [3.992, 4.456, 23.835], [2.263, 4.956, 19.696], [1.731, 10.23, 14.746], [0.488, 9.702, 23.834], [3.991, 5.83, 22.363], [9.441, 8.567, 16.292], [7.316, 6.064, 20.36], [7.497, 2.014, 23.904], [3.993, 0.583, 22.375], [0.494, 4.457, 23.831], [6.131, 6.676, 16.378], [5.746, 9.669, 21.885], [2.243, 6.949, 22.065], [5.747, 3.165, 23.47], [2.245, 1.697, 22.081], [8.578, 4.976, 18.638], [5.742, 6.943, 22.073], [4.785, 9.395, 12.514], [2.24, 9.673, 21.879], [9.245, 4.422, 21.88], [2.246, 3.168, 23.466], [5.746, 1.694, 22.088], [5.639, 1.227, 19.444], [4.684, 1.453, 17.645], [9.243, 1.697, 22.084], [7.494, 0.58, 22.376], [0.399, 5.572, 20.245], [2.624, 9.347, 18.319], [5.243, 4.978, 17.304], [2.242, 8.413, 23.459], [2.306, 3.558, 18.387], [5.934, 4.985, 19.251], [0.492, 5.832, 22.358], [7.497, 4.455, 23.838], [9.237, 9.672, 21.883], [9.23, 6.668, 19.568], [9.433, 4.945, 16.791], [0.493, 7.261, 23.885], [1.548, 1.106, 16.126], [3.631, 3.746, 16.108], [2.131, 1.155, 18.427], [8.981, 2.874, 19.664], [7.385, 8.409, 16.24], [4.071, 7.41, 13.363], [1.197, 8.679, 16.101], [7.726, 5.505, 16.003], [1.42, 8.463, 13.403], [5.589, 10.155, 16.419], [1.133, 5.393, 13.294], [6.096, 0.989, 13.623], [3.81, 10.416, 14.631], [5.828, 6.461, 14.39], [7.915, 2.85, 14.225], [9.417, 10.009, 17.671], [9.057, 2.112, 10.459], [8.043, 5.428, 13.648], [10.151, 2.341, 14.71]]}, "structure_after_r2SCAN": {"cell_angstrom": [10.5, 10.5, 29.0], "elements": "O O Si O Si O O O O O Si Si O O O O O O O Si O O Si O O O O O Si O O O O Si O Si O Si O O Si O O O Si O O O Si O Si Si Si Si Si O O O O O O O O O Si Si Si Si O Si O Si O O O Hf O O O O O O O Hf Hf O O O O O Hf Hf O O O O O O Hf Hf O O Hf O Hf O O Hf Hf O Hf Hf O O Hf O Hf O O Hf O O O O O O Hf O Hf O O Hf O O O Hf O Hf Hf O O Hf Hf O O Nd Nd Sr O Nd O O O Nd Sr O O O O O O Nd Nd", "tags": "1110110010000111110001001100101010111010100110110100000000110000011111112122121211122221112122111121111112211221122212222121222211221112112221121111111111111111111", "positions_angstrom": [[4.596, 4.199, 10.484], [10.466, 4.099, 9.489], [1.037, 0.656, 8.99], [2.556, 7.418, 8.565], [4.583, 0.452, 13.004], [10.007, 10.071, 14.145], [2.048, 0.667, 7.738], [3.734, 3.728, 5.805], [1.309, 9.671, 9.636], [0.396, 8.59, 7.521], [4.088, 7.032, 8.215], [5.14, 9.681, 6.686], [4.251, 5.845, 7.128], [1.432, 1.293, 13.038], [2.316, 3.462, 14.044], [2.328, 3.616, 11.506], [0.274, 7.261, 9.792], [9.561, 6.059, 11.842], [7.866, 5.01, 7.416], [4.957, 4.532, 6.489], [5.914, 10.472, 7.888], [8.031, 0.011, 9.418], [1.022, 4.642, 8.379], [4.654, 8.32, 7.425], [3.871, 1.754, 12.35], [6.29, 8.768, 9.977], [7.579, 8.41, 7.716], [7.849, 2.363, 8.155], [10.468, 2.913, 10.681], [9.134, 9.117, 5.644], [10.424, 3.372, 12.21], [1.551, 3.405, 7.467], [7.115, 4.254, 9.795], [1.189, 8.236, 8.869], [9.537, 8.648, 11.694], [9.493, 7.253, 10.794], [4.125, 8.344, 20.061], [7.139, 3.821, 8.235], [3.138, 6.091, 11.655], [9.204, 5.132, 5.273], [3.108, 4.787, 10.705], [6.347, 9.361, 5.611], [3.873, 10.435, 6.013], [2.349, 5.02, 9.293], [10.234, 8.707, 13.17], [7.524, 7.031, 5.53], [6.325, 6.119, 11.422], [10.091, 0.919, 8.28], [2.306, 0.413, 6.155], [1.115, 1.791, 10.149], [7.704, 5.474, 5.867], [7.001, 9.549, 8.711], [0.225, 5.644, 5.66], [2.143, 3.384, 5.925], [7.676, 8.526, 6.091], [5.615, 3.677, 7.706], [6.231, 4.824, 5.461], [2.024, 1.841, 5.421], [5.212, 6.621, 9.314], [6.485, 3.66, 12.296], [0.423, 7.21, 5.204], [0.58, 5.734, 7.254], [1.295, 9.807, 5.489], [1.266, 4.502, 5.096], [0.193, 8.676, 5.929], [6.523, 7.176, 10.127], [6.07, 4.509, 10.98], [8.754, 1.388, 9.056], [8.13, 7.079, 9.911], [2.466, 2.524, 12.724], [5.34, 3.26, 14.621], [6.45, 2.665, 13.669], [9.292, 7.278, 21.645], [2.734, 6.275, 15.228], [7.542, 10.03, 23.419], [5.795, 8.741, 23.039], [3.942, 1.186, 19.859], [2.297, 4.758, 21.455], [4.203, 5.6, 19.772], [4.046, 2.348, 23.478], [9.524, 7.613, 14.161], [5.98, 7.334, 18.051], [6.472, 3.373, 18.895], [9.299, 3.499, 23.043], [0.544, 0.914, 21.945], [5.8, 4.749, 21.458], [0.548, 2.348, 23.472], [9.956, 3.368, 16.897], [0.441, 1.019, 19.709], [8.111, 8.672, 19.332], [9.293, 8.742, 23.038], [2.662, 7.778, 16.52], [4.04, 10.032, 23.413], [7.544, 7.59, 23.466], [2.34, 6.995, 18.34], [5.905, 10.13, 18.29], [4.466, 8.347, 15.808], [0.212, 8.603, 19.51], [7.544, 6.158, 21.939], [9.378, 10.231, 19.237], [9.832, 7.216, 17.175], [9.989, 4.829, 14.603], [6.028, 8.577, 19.549], [7.713, 0.991, 19.766], [2.292, 8.77, 19.593], [4.041, 7.592, 23.465], [4.044, 4.787, 23.411], [2.322, 5.221, 19.303], [1.667, 10.386, 14.484], [0.54, 10.033, 23.41], [4.043, 6.161, 21.939], [9.396, 8.81, 15.945], [7.33, 6.436, 19.968], [7.548, 2.346, 23.48], [4.045, 0.914, 21.951], [0.546, 4.788, 23.406], [6.162, 6.954, 15.996], [5.798, 10.0, 21.46], [2.295, 7.28, 21.641], [5.799, 3.496, 23.046], [2.297, 2.028, 21.657], [8.51, 5.28, 18.297], [5.794, 7.274, 21.649], [4.692, 9.541, 12.296], [2.292, 10.004, 21.455], [9.296, 4.753, 21.456], [2.297, 3.5, 23.041], [5.797, 2.025, 21.664], [5.647, 1.54, 18.99], [4.615, 1.747, 17.235], [9.295, 2.028, 21.659], [7.546, 0.911, 21.952], [0.448, 5.864, 19.823], [2.682, 9.636, 17.915], [5.251, 5.292, 16.947], [2.293, 8.744, 23.034], [2.406, 3.813, 18.003], [6.008, 5.295, 18.856], [0.543, 6.163, 21.933], [7.549, 4.786, 23.414], [9.288, 10.003, 21.459], [9.259, 6.984, 19.206], [9.459, 5.229, 16.502], [0.545, 7.592, 23.461], [1.419, 1.239, 15.868], [3.696, 3.986, 15.881], [2.166, 1.434, 18.061], [9.03, 3.176, 19.274], [7.354, 8.712, 15.878], [4.006, 7.575, 13.184], [1.186, 8.827, 15.798], [7.734, 5.74, 15.715], [1.377, 8.603, 13.118], [5.547, 10.398, 16.03], [1.116, 5.557, 13.087], [6.065, 1.039, 13.51], [3.729, 10.604, 14.406], [5.841, 6.627, 14.053], [7.954, 2.866, 14.171], [9.437, 10.303, 17.26], [9.065, 2.113, 10.448], [8.007, 5.448, 13.438], [10.233, 2.546, 14.568]]}, "notes_on_the_results": {"known_limit": "Where our DFT code holds a lanthanide's 4f shell in the core, it uses pslibrary's PAW files with an added f projector. That projector was set by agreement with VASP, so a repeat in VASP isn't wholly independent. "}, "run_times": ["melt and quench of 2 cells with the learned potential PET-MAD, 64 runs (163 atoms): 2,033 to 6,012 s each on 4 vCPUs (AMD EPYC, Intel Xeon).", "r²SCAN relaxation in our DFT code, 127 runs (163 atoms): 137 to 803 s each on 16 vCPUs (AMD EPYC, Intel Xeon).", "HSE06 single point in our DFT code, 4 runs (163 atoms): 498 to 912 s each on 16 vCPUs (AMD EPYC, Intel Xeon)."]}